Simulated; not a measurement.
{"formula": "GdBrF2", "space_group": "R-3m", "property": "refractive index and optical absorption", "method": {"name": "r²SCAN+rVV10 by independent particles, moved to HSE06's gap, without excitons, local fields, phonons or spin–orbit coupling", "program": "dft", "known_error": "We have no test on magnets, and in our tests on 54 other crystals with direct gaps over 1.2 eV, it missed the refractive index measured below the gap by 3% on average."}, "notes": ["In a magnet one shift for all transitions is crude, and those within an ion's own shell, which colour many such crystals, are missing. Local fields would lower the index and the absorption most for light polarised perpendicular to its layers. In our tests on four layered semiconductors, that index less the one within the layers was 0.2 to 0.6 too high, so a large birefringence may be half the real one, and a small one many times too small or of the wrong sign. r²SCAN+rVV10 misplaces the f levels of Gd, so the transitions from or to them are unreliable.", "The onsets rest on HSE06's gap, which is too narrow in such halides, and leave out excitons, which lower a real edge and so take back part of that error. In our tests on five, that gap lay from 1.5 eV under the measured edge of absorption to 0.3 above it.", "Coordinates of k are in the reciprocal axes of the conventional cell.", "The remaining notes are on the crystal's structure and ground state.", "The gap of a halide in r²SCAN+rVV10 is typically 25 to 35% too narrow, by our tests.", "r²SCAN+rVV10 can choose the wrong magnetic order, or give one to a crystal that really has none."], "caution": "The crystal's structure or ground state is in some doubt; see the notes after the results.", "values": {"refractive_index_at_long_wavelengths": 1.75, "electronic_permittivity": 3.07, "refractive_index_at_589_nm": 1.77, "birefringence_at_long_wavelengths": 0.008, "birefringence_at_589_nm": 0.009, "abbe_number": 58, "onset_of_direct_absorption_at_1_per_μm_eV": 6.11, "onset_above_band_gap_eV": 0.02, "onset_of_direct_absorption_at_10_per_μm_eV": 6.37, "direct_absorption_at_589_nm_per_μm": 0, "efficiency_of_an_ideal_solar_cell_0.5_μm_thick_by_direct_absorption_percent": 0.0}, "structure": {"cell": {"a": 3.989, "c": 31.385}, "sites": [["Gd", "6c", 0, 0, 0.1125], ["Br", "6c", 0, 0, 0.2833], ["F", "6c", 0, 0, 0.1856], ["F", "6c", 0, 0, 0.4511]], "relaxed_in": "r²SCAN+rVV10", "starting_structure": "a calculated one, made by putting other elements into a structure from the Materials Project or the Crystallography Open Database and relaxing it with the learned potential PET-OMat"}, "ground_state": {"method": "r²SCAN+rVV10", "program": "dft", "energy_above_hull_meV_per_atom": 0, "magnetic_order": "ferromagnetic", "kind_of_order_is_decided_in_this_method": false}, "notes_on_the_results": {"notes": ["Every transition is moved up by 2.39 eV, which makes the least direct gap 6.09 eV, as in HSE06. That is also its band gap.", "The transition across r²SCAN+rVV10's least direct gap, at the zone-boundary point k = (0, 0, 1.5), is weak: its Kane energy 2|p|²/m is 0.09 eV, as a mean over polarisations (0.11 across c and 0.05 along c). Several states lie at each end, and the Kane energy is summed over those at one end. The first transition at that point whose mean Kane energy is 1 eV or more lies 1.67 eV higher.", "The polarisations' onsets lie close together: their spread, from where one reaches 1 per μm to where all do, is 0.04 eV.", "Up to 13 eV, the mean ε₂, smoothed by 0.1 eV, has peaks of 0.82 at 6.6 eV and 5.4 at 10.2 eV.", "The remaining notes are on the crystal's structure and ground state.", "The magnetic order is undecided, since the lowest states are too close to rank with confidence."]}, "run_times": {"this_property": ["HSE06 single point with band energies (8 atoms, 49 k-points, bands at 4 k-points, spin-polarised): 26 s on 16 vCPUs (AMD EPYC).", "r²SCAN+rVV10 single point with independent-particle optics (8 atoms, 338 k-points, 169-point k-mesh for the optics, 100 bands, k·p interpolation between the k-points, spin-polarised): 70 s on 4 vCPUs (AMD EPYC).", "r²SCAN+rVV10 single point with independent-particle optics (8 atoms, 338 k-points, 1 k-point for the optics, 41 empty bands, spin-polarised): 91 s on 4 vCPUs (AMD EPYC).", "Together these used 18 vCPU-minutes."]}}